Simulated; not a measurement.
{"series": "A free film of polar orthorhombic (Pca2₁) Hf0.5Zr0.5O2 with (101) faces, 8 layers of cations thick, at its crystal's own lattice, with 3 × (H2O taken up) on each face of the cell", "what_changes": "what cancels the polarisation's bound charge", "about": "These values are gathered from the members' own records, and the series may have further members that aren't given here. A pair of members is compared in the methods that have both. The methods disagree on it if two put it in opposite orders, each by more than any stated margin, and it's otherwise too close to tell if one is within that margin. Signs are counted likewise. A percentage is null where the mean size is within the margin. Agreement between methods doesn't show that they're right.", "quantities": [{"quantity": "the film's energy over the compound's usual crystal, against free H2O at 0 K, in meV per cation", "methods_and_checks": [{"for": ["nothing"], "about": "Single points, in VASP unless another code is named, on r²SCAN+rVV10 structures that the learned potential PET-MAD searched, at 0 K with static nuclei. One-shot HSE06 is HSE06's energy and levels on r²SCAN+rVV10's orbitals, without self-consistency. r²SCAN+rVV10's adsorption energies of water, with no vibrations, against 10 heats measured on oxides' powders: 39% off on average (our mark is 25%), and 10 are too large in size; the changes between them are 59% off (mark 50%), and 26 of 33 go the right way. This missed our marks. r²SCAN+rVV10's adsorption energies of water and ammonia, with no vibrations, against 6 from thermal desorption off single faces of TiO2 and MgO: 24% off on average (our mark is 25%), and 5 are too large in size; the changes between them are 40% off (mark 50%), and 6 of 6 go the right way. This met our marks. r²SCAN+rVV10's surface energies with water, against 7 measured on powders: 62% off on average (our mark is 25%), and 0 are too large in size; the changes between them are 92% off (mark 50%), and 13 of 17 go the right way. This missed our marks. A search with twice the effort, from another seed, found a lower form, by over 0.02 J/m², in 3 of 34 films with an ending or moved ions that keep their phase. The largest gain was 0.09 J/m², or 8% of their mean surface energy. The records give the forms so found, but a film with no such start may have missed as much."}, {"for": ["1 × (H⁺ taken off on the polarisation's positive face and H⁺ added on its negative one)"], "about": "Single points, in VASP unless another code is named, on r²SCAN+rVV10 structures that the learned potential PET-MAD searched, at 0 K with static nuclei. One-shot HSE06 is HSE06's energy and levels on r²SCAN+rVV10's orbitals, without self-consistency. It hasn't been checked against measurements. A search with twice the effort, from another seed, found a lower form, by over 0.02 J/m², in 3 of 34 films with an ending or moved ions that keep their phase. The largest gain was 0.09 J/m², or 8% of their mean surface energy. The records give the forms so found, but a film with no such start may have missed as much."}], "members": [{"member": "nothing", "note": "A film that we count as having left this phase is 0.30 J/m² lower in r²SCAN+rVV10. Its faces have over 11 μC/cm² of uncancelled charge. Any faces with which it leaves its phase are passed over, so its faces needn't be those that it has at other thicknesses. The bare film that its change counts from is only metastable, 0.21 J/m² over one that has left the phase, in r²SCAN+rVV10. Some of its molecules are on no cation, and its levels depend on how those are turned, so they aren't compared.", "r²SCAN+rVV10": 53.0, "r²SCAN": 46.2, "PBEsol": 35.2, "LDA": -45.7, "one-shot HSE06": 76.5}, {"member": "1 × (H⁺ taken off on the polarisation's positive face and H⁺ added on its negative one)", "note": "The bare film that its change counts from is only metastable, 0.21 J/m² over one that has left the phase, in r²SCAN+rVV10.", "r²SCAN+rVV10": 10.3, "r²SCAN": 11.9, "PBEsol": -0.4, "LDA": -86.4, "one-shot HSE06": 57.9}], "agreement": {"margin": 3.0, "all methods": {"on_each_member's_sign": {"agree": 0, "disagree": 2}, "on_each_pair's_order": {"agree": 1, "disagree": 0}}, "r²SCAN against r²SCAN+rVV10": {"on_each_member's_sign": {"agree": 2, "disagree": 0}, "on_each_pair's_order": {"agree": 1, "disagree": 0}, "mean_difference": -2.6, "mean_absolute_difference_as_percent_of_the_mean_size": 13.3, "mean_absolute_difference_in_changes_between_members_as_percent_of_their_mean_size": 19.7}, "PBEsol against r²SCAN+rVV10": {"on_each_member's_sign": {"agree": 1, "disagree": 0, "too_close_to_tell": 1}, "on_each_pair's_order": {"agree": 1, "disagree": 0}, "mean_difference": -14.2, "mean_absolute_difference_as_percent_of_the_mean_size": 45.0, "mean_absolute_difference_in_changes_between_members_as_percent_of_their_mean_size": 16.6}, "LDA against r²SCAN+rVV10": {"on_each_member's_sign": {"agree": 0, "disagree": 2}, "on_each_pair's_order": {"agree": 1, "disagree": 0}, "mean_difference": -97.7, "mean_absolute_difference_as_percent_of_the_mean_size": 308.7, "mean_absolute_difference_in_changes_between_members_as_percent_of_their_mean_size": 4.7}, "one-shot HSE06 against r²SCAN+rVV10": {"on_each_member's_sign": {"agree": 2, "disagree": 0}, "on_each_pair's_order": {"agree": 1, "disagree": 0}, "mean_difference": 35.5, "mean_absolute_difference_as_percent_of_the_mean_size": 112.3, "mean_absolute_difference_in_changes_between_members_as_percent_of_their_mean_size": 56.4}}}, {"quantity": "the polar shift in the film's middle, as a percentage of the crystal's", "methods_and_checks": ["Single points, in VASP unless another code is named, on r²SCAN+rVV10 structures that the learned potential PET-MAD searched, at 0 K with static nuclei. One-shot HSE06 is HSE06's energy and levels on r²SCAN+rVV10's orbitals, without self-consistency. It hasn't been checked against measurements. A search with twice the effort, from another seed, found a lower form, by over 0.02 J/m², in 3 of 34 films with an ending or moved ions that keep their phase. The largest gain was 0.09 J/m², or 8% of their mean surface energy. The records give the forms so found, but a film with no such start may have missed as much. With hydrogen on the faces, the levels depend on which of several nearly tied arrangements is lowest. In 33 of our first 94 watered films with several forms, those within 0.1 eV of each other differed by over 0.5 eV in the vacuum's step, and by up to 1.9 eV, or 30% of an ionisation energy."], "members": [{"member": "nothing", "note": "A film that we count as having left this phase is 0.30 J/m² lower in r²SCAN+rVV10. Its faces have over 11 μC/cm² of uncancelled charge. Any faces with which it leaves its phase are passed over, so its faces needn't be those that it has at other thicknesses. The bare film that its change counts from is only metastable, 0.21 J/m² over one that has left the phase, in r²SCAN+rVV10. Some of its molecules are on no cation, and its levels depend on how those are turned, so they aren't compared.", "r²SCAN+rVV10": 55.0}, {"member": "1 × (H⁺ taken off on the polarisation's positive face and H⁺ added on its negative one)", "note": "The bare film that its change counts from is only metastable, 0.21 J/m² over one that has left the phase, in r²SCAN+rVV10.", "r²SCAN+rVV10": 107.0}]}]}